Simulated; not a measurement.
{"material": "P6/mmm AlB₂(0001) on I4/mcm CoSn₂(110)", "family": "joints between two conductors", "design": {"substrate": "CoSn2", "film": "AlB2", "fit": 1}, "method": "One abrupt interface between two stoichiometric slabs in vacuum, at 0 K, with the film strained to the substrate. Indices are on the axes of each space group's standard setting. Each crystal was relaxed beforehand in r²SCAN+rVV10 in VASP. The learned potential PET-MAD ranked its faces and endings, and with D3 chose the arrangement, and but for magnetic metals and some other magnets set the film's thinning and inner displacements and each slab's far face, which DFT holds as they are. r²SCAN+rVV10 in our DFT code (PAW, 480 eV, dipole correction) relaxed up to 6 Å on each side of the interface, and the same atoms of each slab alone, for up to three pairs of endings. The values are those of the pair with the highest work of separation less the cost of its two cuts, which is the potential's less what the bare slabs gain in DFT.", "check_against_measurements": {"summary": "The works were compared with published values for 30 pairs. The 6 pairs of solid elements, whose values rest on estimated surface energies, were 0.27 J/m² off (root mean square), but the 24 of a metal on a carbide, nitride or boride, mostly measured as liquid drops and then raised by 28% (the median by which the solid metals' calculated surface energies exceed their liquids' measured surface tensions), were 1.3 J/m² too high on average, and their differences hardly beat predicting none (1.15 against 1.26 J/m²). The work functions of 41 faces, nearly all of elements, were 0.31 eV off, and 0.11 eV too low on average. Works between other compounds, and the distance, are unchecked. About a fifth of the library was added after this comparison: most of its magnets, ordered alloys and semimetals, every crystal of over 24 atoms, and those with Pr, Nd or a noble gas.", "properties": {"work of separation": {"bar": "missed, with an error in a change of 1.18 J/m², against a bar of 0.45 and 1.44 for predicting no change", "least_change_taken_as_resolved": "1.45 J/m²"}, "contact potential": {"bar": "missed, with an error in a change of 0.41 eV, against a bar of 0.30 and 0.82 for predicting no change", "least_change_taken_as_resolved": "0.45 eV"}}}, "warnings": ["Nothing tests whether the two crystals would react, or whether this interface could be grown. Other faces, endings or oxygen contents can give very different values."], "substrate": {"formula": "CoSn2", "space_group": "I4/mcm", "lattice_lengths_A": [6.29, 6.29, 5.416], "face": "(110)", "cells_in_the_ending": 1, "outer_planes_before_relaxing": "Sn, Co₂ at 0.7 Å, Sn at 1.5 Å, Sn₂ at 3.0 Å", "bare_work_function_eV": 4.51}, "film": {"formula": "AlB2", "space_group": "P6/mmm", "lattice_lengths_A": [2.988, 2.988, 3.265], "face": "(0001)", "cells_in_the_ending": 1, "outer_planes_before_relaxing": "Al, B₂ at 1.6 Å", "note": "The lattice lengths are the unstrained crystal's, and the bare levels the strained film's.", "bare_work_function_eV": 4.53}, "fit": "3 cells of AlB₂(0001) on 1 of CoSn₂(110), with [01-10] along [1-1-1], in 24.1 Å² and 54 atoms; the film is strained by +4.6% and −0.8% in the plane and +0.2% along its normal", "values": {"work_of_separation_J_per_m2": 1.91, "shortest_distance_across_A": 2.37, "contact_potential_eV": 0.02}, "standard_errors": {"work_of_separation_J_per_m2": 0.17, "contact_potential_eV": 0.5, "shortest_distance_across_A": 0.05}, "definitions": {"work_of_separation_J_per_m2": "The energy to part the interface into two relaxed slabs, with the film still strained.", "shortest_distance_across_A": "The shortest distance between an atom of the substrate and one of the film.", "contact_potential_eV": "The film's work function less the substrate's, on the bare faces that join.", "standard_errors": "Rough allowances for tied endings, a field in a slab, charge in r²SCAN's bands or a semimetal's gap on the k-mesh. They aren't statistical, and leave out the method's own error."}, "search": ["the learned potential PET-MAD, with D3's dispersion, relaxed 48 placings of 6 pairs of endings, and has a work of separation of 2.46 J/m² for this one", "CoSn₂ ends, before relaxing and in one cell of its face, in Sn, Co₂ at 0.7 Å, Sn at 1.5 Å, Sn₂ at 3.0 Å", "AlB₂ ends, before relaxing and in one cell of its face, in Al, B₂ at 1.6 Å"], "other_endings": ["in the same DFT with AlB₂ ending in B₂, Al at 1.6 Å, which ranks 0.01 J/m² behind: contact potential +1.01 eV and work of separation 1.57 J/m² (its joined cell's furthest atom, of Sn, moved 0.33 Å; less sure, for a rearranged bare slab)", "in the same DFT with CoSn₂ ending in Sn, Sn at 1.5 Å, Co₂ at 2.2 Å, Sn at 3.0 Å, which ranks 0.58 J/m² behind: contact potential −0.19 eV and work of separation 1.33 J/m² (its joined cell's furthest atom, of Sn, moved 1.77 Å; less sure, for a rearranged joined cell and a rearranged bare slab)", "another pair of endings ties with the first, in this ranking or in the potential's alone, so its values could have come first"], "bonding": "shortest distance across 2.37 Å (Al–Co, the film's atom first); contacts within 1.17 times their covalent radii and 0.7 Å of both atoms' shortest: Al–Co 16.6 per nm² at 2.37–2.46 Å, Al–Sn 12.5 per nm² at 2.74–3.04 Å", "structure": {"cell_A": [[5.207, 0.0, 0.0], [-2.391, 4.626, 0.0], [0.0, 0.0, 38.4]], "symbols": "Sn Sn Sn Co Co Sn Sn Sn Sn Co Co Sn Sn Sn Sn Co Co Sn B B Al B B Al B B Al B B Al B B Al B B Al B B Al B B Al B B Al B B Al B B Al B B Al", "substrate_atoms": 18, "positions_from_the_learned_potential_A": [[1.99, 1.96, 6.7], [4.62, 0.36, 6.7], [-0.49, 3.47, 8.11], [2.11, 3.47, 9.01], [0.71, 1.16, 9.01], [3.31, 1.16, 9.63], [-1.75, 4.23, 11.15], [0.76, 2.71, 11.15], [3.31, 1.16, 12.62], [0.7, 1.16, 13.36], [2.11, 3.47, 13.36], [-0.49, 3.47, 14.16], [2.01, 1.93, 15.55], [4.6, 0.38, 15.53], [-0.47, 3.49, 17.25], [1.99, 3.4, 18.58], [0.7, 1.14, 17.72], [3.34, 1.19, 18.32], [2.53, 1.39, 31.7], [1.72, 2.93, 31.7], [3.46, 2.93, 30.21], [2.52, 1.37, 28.46], [1.73, 2.91, 28.46], [3.45, 2.91, 26.86], [2.51, 1.37, 25.22], [1.72, 2.91, 25.22], [3.45, 2.91, 23.62], [2.51, 1.37, 21.96], [1.72, 2.9, 22.08], [3.4, 3.03, 20.46], [-0.0, 2.94, 31.7], [-0.81, 4.47, 31.7], [0.93, 4.47, 30.21], [-0.01, 2.91, 28.46], [-0.8, 4.46, 28.46], [0.92, 4.45, 26.86], [-0.02, 2.91, 25.22], [-0.81, 4.45, 25.22], [0.91, 4.46, 23.62], [-0.02, 2.9, 21.92], [-0.82, 4.48, 21.9], [1.02, 4.37, 20.54], [2.67, 4.48, 31.7], [4.26, 1.38, 31.7], [0.79, 1.39, 30.21], [2.66, 4.45, 28.46], [4.26, 1.37, 28.46], [0.78, 1.37, 26.86], [2.66, 4.45, 25.22], [4.25, 1.37, 25.22], [0.77, 1.36, 23.59], [2.66, 4.46, 22.06], [4.26, 1.37, 21.94], [0.93, 1.64, 20.1]], "relaxed_positions_A": [[1.99, 1.96, 6.7], [4.62, 0.36, 6.7], [-0.49, 3.47, 8.11], [2.11, 3.47, 9.01], [0.71, 1.16, 9.01], [3.31, 1.16, 9.63], [-1.75, 4.23, 11.15], [0.76, 2.71, 11.15], [3.31, 1.16, 12.62], [0.7, 1.16, 13.36], [2.11, 3.47, 13.36], [-0.49, 3.47, 14.17], [2.01, 1.93, 15.54], [4.61, 0.39, 15.55], [-0.45, 3.52, 17.29], [1.97, 3.47, 18.79], [0.72, 1.18, 17.72], [3.34, 1.23, 18.45], [2.51, 1.29, 31.99], [1.71, 2.83, 31.99], [3.45, 2.83, 30.5], [2.51, 1.26, 28.75], [1.71, 2.81, 28.75], [3.44, 2.81, 27.15], [2.5, 1.26, 25.52], [1.7, 2.81, 25.52], [3.44, 2.81, 23.88], [2.49, 1.29, 22.23], [1.7, 2.81, 22.31], [3.39, 3.05, 20.65], [-0.02, 2.83, 31.99], [-0.82, 4.37, 31.99], [0.91, 4.37, 30.5], [-0.03, 2.81, 28.75], [-0.82, 4.35, 28.75], [0.91, 4.35, 27.15], [-0.03, 2.81, 25.52], [-0.83, 4.35, 25.52], [0.9, 4.36, 23.89], [-0.03, 2.82, 22.22], [-0.83, 4.38, 22.25], [0.97, 4.37, 20.75], [2.65, 4.38, 31.99], [4.24, 1.28, 31.99], [0.77, 1.28, 30.5], [2.65, 4.35, 28.75], [4.24, 1.27, 28.75], [0.76, 1.27, 27.15], [2.64, 4.35, 25.52], [4.24, 1.27, 25.52], [0.76, 1.27, 23.84], [2.64, 4.38, 22.32], [4.23, 1.29, 22.25], [0.82, 1.72, 20.08]], "largest_force_eV_per_A": 0.035}, "run_times": ["structure search with the learned potential PET-MAD and D3 (54 atoms): 154 s on 16 vCPUs (AMD EPYC).", "r²SCAN+rVV10 relaxation of a slab in our DFT code, 7 runs (18 to 54 atoms): 24 to 413 s each on 16 vCPUs (AMD EPYC, Intel Xeon).", "r²SCAN+rVV10 single point of a slab in our DFT code, 7 runs (18 to 54 atoms): 20 to 111 s each on 16 vCPUs (AMD EPYC, Intel Xeon)."]}